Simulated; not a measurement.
{"formula": "ScTaO4", "space_group": "Pnc2", "property": "lattice thermal conductivity", "of": {"temperature_K": 600}, "method": {"name": "the phonons' Boltzmann equation with three-phonon, four-phonon and isotope scattering, and wave-like tunnelling between branches, on forces from r²SCAN", "program": "The DFT code, phono3py 4.13 and FourPhonon 1.3, with our own scripts for the force constants", "known_error": "In our test of r²SCAN near 300 K on 44 crystals that are bonded in three dimensions, it lay typically 13% above single crystals' measured values and 50% above polycrystals', and one in ten was off by a factor of 2."}, "notes": ["The crystal is taken as perfectly ordered, and any mixing of its elements on one kind of site, as in a solid solution, would usually lower the conductivity, and greatly if their masses differ widely.", "The conductivity is a mean over directions, for the perfect lattice as it is at 0 K, whether or not that survives to this temperature.", "The force constants were fitted to the forces in 118 randomly displaced supercells, with Born charges found by perturbation theory with r²SCAN.", "The strongest bonds set the cubic forces' share, which says little of a loosely held atom.", "The carriers' medians are weighted by the heat that each mode carries, and that of the free path needn't be the product of the other two. These medians follow whichever modes still carry the heat, so more scattering can raise them.", "Branches are counted from the lowest at each wavevector.", "The phonons' mesh has 729 wavevectors, and a listed mode's share of the heat is that of all its equivalent wavevectors together. The modes nearest Γ also stand for the longer waves that the mesh misses, so their shares, and those of the lowest frequencies, depend on the mesh.", "Tunnelling between branches is in the conductivity, and is left out of the shares of the heat and of the medians.", "The grains' walls are taken to scatter every phonon. The values by axis within one grain have the bulk crystal's tunnelling.", "An element's sites are numbered in the order in which the structure lists them.", "Wavevectors q are in the reciprocal axes of the conventional cell.", "The values leave out spin–orbit coupling.", "The remaining notes are on the crystal's structure and ground state.", "In a wide-gap oxide of Ti, V, Nb, Ta, Mo or W, the gap in r²SCAN is typically 0 to 15% below the measured edge of absorption, by our tests."], "values": {"conductivity_W_per_m_K": 4.7, "conductivity_by_axis_W_per_m_K": {"a": 4.7, "b": 5.0, "c": 4.2}, "isotopically_pure_conductivity_W_per_m_K": 4.7, "conductivity_in_100_nm_grains_W_per_m_K": 3.6, "conductivity_by_axis_within_one_100_nm_grain_W_per_m_K": {"a": 3.6, "b": 3.9, "c": 3.3}, "frequency_below_which_heat_is_carried_in_100_nm_grains_cm-1": {"50%": 81, "90%": 277}, "percent_of_heat_by_the_lowest_three_branches_in_100_nm_grains": 69, "lattice_thermal_diffusivity_mm2_per_s": 1.4, "isochoric_heat_capacity_MJ_per_m3_K": 3.27, "heat_carriers": {"median_free_path_nm": 23, "median_speed_km_per_s": 3.0, "median_lifetime_ps": 5.9, "percent_of_heat_capacity_that_carries_half_the_heat": 0.74}, "frequency_below_which_heat_is_carried_cm-1": {"50%": 67, "90%": 237}, "percent_of_heat_by_frequency_cm-1": {"0 to 50": 34, "50 to 100": 37, "100 to 150": 11, "150 to 200": 5, "200 to 250": 4, "250 to 300": 3, "300 to 350": 2, "over 350": 5}, "percent_of_heat_by_branch": {"1": 30, "2": 25, "3": 23, "4": 2, "5": 3, "6": 2, "7 to 36": 16}, "modes_that_carry_the_most_heat": [{"branch": 3, "at": "q = (0, 1/9, 0)", "equivalent_wavevectors": 2, "frequency_cm-1": 49, "speed_km_per_s": 6.1, "lifetime_ps": 20, "percent_of_heat": 3.2}, {"branch": 2, "at": "q = (1/9, 0, 0)", "equivalent_wavevectors": 2, "frequency_cm-1": 28, "speed_km_per_s": 3.8, "lifetime_ps": 46, "percent_of_heat": 2.5}, {"branch": 1, "at": "q = (1/9, 0, 1/9)", "equivalent_wavevectors": 4, "frequency_cm-1": 35, "speed_km_per_s": 3.5, "lifetime_ps": 32, "percent_of_heat": 2.5}, {"branch": 3, "at": "q = (1/9, 0, 0)", "equivalent_wavevectors": 2, "frequency_cm-1": 47, "speed_km_per_s": 6.2, "lifetime_ps": 16, "percent_of_heat": 2.4}, {"branch": 1, "at": "q = (0, 1/9, 1/9)", "equivalent_wavevectors": 4, "frequency_cm-1": 30, "speed_km_per_s": 2.9, "lifetime_ps": 44, "percent_of_heat": 2.3}, {"branch": 3, "at": "q = (0, 0, 1/9)", "equivalent_wavevectors": 2, "frequency_cm-1": 41, "speed_km_per_s": 6.2, "lifetime_ps": 19, "percent_of_heat": 2.3}, {"branch": 1, "at": "q = (1/9, 1/9, 1/9)", "equivalent_wavevectors": 8, "frequency_cm-1": 36, "speed_km_per_s": 2.9, "lifetime_ps": 23, "percent_of_heat": 2.2}, {"branch": 2, "at": "q = (0, 1/9, 0)", "equivalent_wavevectors": 2, "frequency_cm-1": 30, "speed_km_per_s": 3.9, "lifetime_ps": 33, "percent_of_heat": 2.1}], "heat_capacity_weighted_anharmonic_linewidth_percent_of_frequency": 3.8, "cubic_forces_at_classical_thermal_displacements_percent_of_harmonic": 19, "four_phonon_percent_of_heat_carrying_phonons_scattering": 6, "tunnelling_percent_of_conductivity": 15}, "structure": {"cell": {"a": 5.141, "b": 4.781, "c": 5.686}, "sites": [["Sc", "2a", 0, 0, 0], ["Ta", "2b", 0.5, 0, 0.354], ["O", "4c", 0.1862, 0.212, 0.2857], ["O", "4c", 0.342, 0.738, 0.5638]], "relaxed_in": "r²SCAN", "starting_structure": "a calculated one from the Alexandria database"}, "ground_state": {"method": "r²SCAN", "program": "dft", "energy_above_hull_meV_per_atom": 17, "magnetic_order": "none"}, "notes_on_the_results": {"notes": ["The conductivity would be 6% higher without four-phonon scattering, and unchanged in the relaxation-time approximation.", "Our own correction for the longest sound waves, which phono3py's mesh samples poorly, gives 12% of the conductivity.", "Tunnelling isn't calculated again for the mean values without four-phonon scattering, with one isotope of each element and in grains, but is held at 0.68 W/(m K).", "By the fitted force constants, the lowest optical mode at Γ is 138 cm⁻¹, moving the atoms mostly along b, with 69% of its kinetic energy on Ta, 20% on Sc and 12% on O; and the lowest mode of the waves that double the cell, at q = (1/2, 0, 0), is 74 cm⁻¹, moving the atoms mostly along c, with 87% of its kinetic energy on Ta and 12% on O (10% on O2).", "A separate calculation of its harmonic spectrum, by frozen waves, found no imaginary mode at its own wavevectors.", "The remaining notes are on the crystal's structure and ground state.", "The crystal lies 17 meV per atom above another structure of this formula, one from the Materials Project in space group P2/c."]}, "run_times": {"this_property": ["Drawing of randomly displaced supercells: 2 s on 4 vCPUs (AMD EPYC).", "r²SCAN single point, 36 runs: from 9 s (60 atoms, 2×2×2 k-mesh) to 17 s (60 atoms, 12 k-points) on 16 vCPUs (AMD EPYC), summing to 7.7 min.", "r²SCAN single point, 86 runs: from 11 s (36 atoms, 2×2×2 k-mesh) to 36 s (60 atoms, 6 k-points) on 4 vCPUs (AMD EPYC), summing to 28 min.", "r²SCAN DFPT permittivity and Born charges with their ground state (12 atoms, 72 k-points, further k-points of its own for the field's response): 8 s on 16 vCPUs (AMD EPYC).", "phono3py and FourPhonon, phonon Boltzmann transport with three-phonon scattering and randomly sampled four-phonon processes, after a fit of force constants to given forces (12 atoms, 729 three-phonon q-points): 4.1 min on 16 vCPUs (AMD EPYC).", "Together these used 5.1 vCPU-hours."]}}